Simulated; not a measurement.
{"formula": "K3Pm2AcSe6", "space_group": "C2/m", "property": "refractive index and optical absorption", "method": {"name": "r²SCAN+rVV10 by independent particles, moved to HSE06's gap, without excitons, local fields, phonons or spin–orbit coupling", "program": "our DFT code", "known_error": "We have no test with 4f electrons held in the core, and in our tests on 54 other crystals with direct gaps over 1.2 eV, it missed the refractive index measured below the gap by 3% on average."}, "notes": ["The 4f electrons of Pm are held in the core, so every transition from or to them is missing, and the real crystal can absorb light below these onsets.", "The onsets share the error of HSE06's gap. In our tests on six semiconductors with 4f electrons in the core, HSE06's gap was narrower than the measured one, mostly an edge of absorption, by 0.35 eV on average and by up to 0.6.", "Coordinates of k are in the reciprocal axes of the conventional cell.", "The remaining notes are on the crystal's structure and ground state.", "Pm is calculated as trivalent, with its 4f electrons held in the core, so their moment and levels are left out. Its PAW file is pslibrary's, regenerated with an added f projector that was set by agreement with VASP.", "The gap in r²SCAN+rVV10 is usually too narrow, but the 4f levels that are left out, above all Pr's and Tb's, can really lie inside a wide gap, and make the real one narrower still.", "With spin–orbit coupling a gap in r²SCAN+rVV10 is usually too narrow, so it needn't be nearer the real one than the gap without.", "The ground state's values with spin–orbit coupling are our DFT code's without it, plus the changes that VASP finds in r²SCAN, since our DFT code can't add it with our PAW files that hold 4f electrons in the core."], "caution": "Some of these results are doubtful; see the notes after them.", "structure": {"cell": {"a": 7.575, "b": 13.123, "c": 7.98, "beta": 108.49}, "sites": [["K", "2a", 0, 0, 0], ["K", "4g", 0, 0.3352, 0], ["Pm", "4h", 0, 0.1669, 0.5], ["Ac", "2d", 0, 0.5, 0.5], ["Se", "4i", 0.2257, 0, 0.7158], ["Se", "8j", 0.2452, 0.3268, 0.7158]], "relaxed_in": "r²SCAN+rVV10", "starting_structure": "a calculated one from the Alexandria database"}, "values": {"refractive_index_at_long_wavelengths": 2.25, "electronic_permittivity": 5.06, "refractive_index_at_589_nm": 2.39, "refractive_index_at_589_nm_by_polarisation": {"perpendicular to the ab plane": 2.28, "along b": 2.45, "along a": 2.45}, "birefringence_at_long_wavelengths": 0.122, "birefringence_at_589_nm": 0.164, "abbe_number": 11, "onset_of_direct_absorption_at_1_per_μm_eV": 3.31, "onset_above_band_gap_eV": 0.45, "onset_of_direct_absorption_at_10_per_μm_eV": 3.48, "direct_absorption_at_589_nm_per_μm": 0, "efficiency_of_an_ideal_solar_cell_0.5_μm_thick_by_direct_absorption_percent": 1.9}, "ground_state": {"method": "r²SCAN+rVV10", "program": "our DFT code", "energy_above_hull_meV_per_atom": 7, "magnetic_order_without_4f_moments": "none"}, "notes_on_the_results": {"notes": ["Every transition is moved up by 0.50 eV, which makes the least direct gap 3.19 eV, as in HSE06. The band gap in HSE06 is 2.87 eV, and without phonons nothing is absorbed between the two.", "The transition across r²SCAN+rVV10's least direct gap, at a point near k = (0.03, 0.92, −0.04), is forbidden or nearly so: its Kane energy 2|p|²/m is under 0.01 eV. The first transition at that point whose mean Kane energy is 1 eV or more lies 0.18 eV higher.", "Some polarisation reaches 1 per μm at 3.30 eV, and at 3.41 eV all of them do, a spread of 0.10 eV. The first polarisation lies at 4° from a and the last nearly perpendicular to the ab plane, 83° apart.", "Up to 10 eV, the mean ε₂, smoothed by 0.1 eV, has peaks of 7.1 at 4.1 eV and 8.6 at 6.5 eV.", "Sunlight (AM1.5G) offers 2.6 mA/cm² above the band gap of 2.87 eV, of which a film 500 nm thick on a mirror, with no reflection at its front, absorbs 0.8 by direct transitions. With only the radiative loss of a perfect absorber with that gap, a film's efficiency would be 1.9%. With so indirect a gap a real film also absorbs with a phonon's help, as silicon does, and could be far more efficient.", "Spin–orbit coupling, which is left out, narrows the least direct gap by an estimated 0.06 eV, and may move the onsets by as much.", "The remaining notes are on the crystal's structure and ground state.", "The ground state's band edges weren't searched for again with spin–orbit coupling, so its gap with that may be too wide."]}, "run_times": {"this_property": ["Our DFT code, HSE06 single point with band energies (12 atoms, 3×3×3 k-mesh, bands at 7 k-points): 3.8 min on 32 vCPUs (Intel Xeon).", "Our DFT code, r²SCAN+rVV10 single point with independent-particle optics, 2 runs (12 atoms, 45 k-points): 64 s (1 k-point for the optics, 50 empty bands) and 16 min (88 empty bands, k·p interpolation between the k-points) on 4 vCPUs (Intel Xeon).", "Together these used 3.2 vCPU-hours."]}}